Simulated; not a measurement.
{"formula": "BaGa2Te2Se2", "space_group": "Cccm", "property": "relaxed structure and formation energy", "method": {"name": "r²SCAN+rVV10", "program": "dft", "known_error": "On compounds with a large volume per atom in our tests, it missed measured formation enthalpies by 0.06 eV per atom and volumes by 1.7% on average. Its competing phases and elements may have used any of our builds. Put on one zero, their energies agreed within 0.13 meV per atom in nine of ten, but about one magnetic run in fifty ended in another state."}, "notes": ["A learned potential took the relaxation's first steps, and DFT finished it. No distortion of lower symmetry was looked for, except any that an order of spins or orbitals brings, so the crystal may be unstable against one.", "The values with spin–orbit coupling rest on a further run, with no atom moved. All the others leave it out.", "The hull is built from a list of measured and predicted phases of these elements, in the same method. Most of those were relaxed by a learned potential and then loosely by DFT, which in a few left the potential's cell as it was.", "Our list of phases has no other structure of this formula, so none was compared.", "The gap in r²SCAN+rVV10 is typically 20 to 30% too narrow, by our tests.", "With spin–orbit coupling a gap in r²SCAN+rVV10 is usually too narrow, so it needn't be nearer the real one than the gap without."], "values": {"formation_energy_eV_per_atom": -1.084, "energy_above_hull_meV_per_atom": 19, "cohesive_energy_eV_per_atom": 3.76, "band_gap_eV": 1.32, "gap_is_direct": false, "least_direct_gap_eV": 1.4, "density_g_per_cm3": 5.09, "volume_Å3_per_atom": 32.14, "magnetic_order": "none", "formation_energy_with_spin_orbit_eV_per_atom": -1.08, "band_gap_with_spin_orbit_eV": 1.2, "least_direct_gap_with_spin_orbit_eV": 1.37, "dimensions_of_bonding": 3, "is_polar": false, "nearest_neighbours_Å": {"Ga–Se": 2.42, "Ga–Te": 2.63, "Ba–Se": 3.47}, "neighbours": {"Ba": "4 Se at 3.47 Å and 4 Te at 3.50 Å", "Ga": "2 Se at 2.42 and 2.45 Å and 2 Te at 2.63 Å [GaSe₂Te₂ tetrahedron, angles 98 to 119°]", "Te": "2 Ga at 2.63 Å (82° apart) and 2 Ba at 3.50 Å", "Se": "2 Ga at 2.42 and 2.45 Å (80° apart) and 2 Ba at 3.47 Å"}, "shortest_distances_of_other_pairs_Å": {"Ga–Ga": 3.12}, "lowest_mixture_of_other_formulas": [{"formula": "BaGa2Se4", "space_group": "Cccm", "share_of_atoms": 0.5, "formation_energy_eV_per_atom": -1.274, "structure_is_from": "the Materials Project"}, {"formula": "BaGa2Te4", "space_group": "P4/nbm", "share_of_atoms": 0.5, "formation_energy_eV_per_atom": -0.932, "structure_is_by_analogy": true}], "energy_above_that_mixture_meV_per_atom": 19}, "structure": {"cell": {"a": 6.545, "b": 11.786, "c": 11.665}, "sites": [["Ba", "4a", 0, 0, 0.25], ["Ga", "8l", 0.0122, 0.2593, 0], ["Te", "8k", 0.25, 0.25, 0.3297], ["Se", "8l", 0.2338, 0.0916, 0]], "relaxed_in": "r²SCAN+rVV10", "before_relaxation": {"source": "a calculated one, made by putting other elements into a structure from the Materials Project or the Crystallography Open Database and relaxing it with the learned potential PET-OMat", "space_group": "Cccm", "cell": {"a": 6.627, "b": 12.023, "c": 11.953}, "sites": [["Ba", "4a", 0, 0, 0.25], ["Ga", "8l", 0.0115, 0.2605, 0], ["Te", "8k", 0.25, 0.25, 0.3308], ["Se", "8l", 0.2302, 0.0936, 0]]}}, "notes_on_the_results": {"notes": ["Through its 4 Te and 4 Se, Ba shares edges with 2 Ba and 4 Ga, and corners with 4 Ba and 8 Ga. Through its 2 Te and 2 Se, Ga shares edges with 2 Ba and 2 Ga, and corners with 4 Ba.", "The formation energy is relative to bcc Ba, α-Ga, trigonal Te and trigonal Se.", "No moments survive from a start with parallel spins.", "The band gap is indirect, from a point near k = (0, 0.33, 0) to the zone-boundary point k = (0, 1, 0). The least direct gap lies at the zone-boundary point k = (0, 1, 0). Here k is in the reciprocal axes of the conventional cell."]}, "run_times": {"relaxation_and_ground_state": ["The learned potential PET-MAD, first guess at the structure, which DFT may not use (14 atoms): 10 s on 4 vCPUs (Intel Xeon).", "r²SCAN+rVV10 single point, 3 runs (14 atoms): from 7 s (18 k-points) to 22 s (24 k-points, spin-polarised) on 4 vCPUs, summing to 45 s.", "r²SCAN+rVV10 relaxation (14 atoms, 24 k-points, 6 steps): 19 s on 4 vCPUs (Intel Xeon 6975P-C).", "r²SCAN+rVV10 single point with band energies, 3 runs (14 atoms, 24 k-points): from 11 s (bands at 15 k-points) to 53 s (bands at 51 k-points) on 4 vCPUs, summing to 84 s.", "r²SCAN+rVV10+SOC single point with band energies, 2 runs (14 atoms, 18 k-points): 13 s (with a search for the band edges over many further k-points) and 21 s (bands at 12 k-points) on 16 vCPUs (AMD EPYC).", "Together these used 20 vCPU-minutes."]}}